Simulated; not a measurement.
{"material": "amorphous SiO₂/largely crystalline HfO₂ with an oxide layer of 50% B and 50% Ca, at 10.9×10¹⁴ cations/cm²", "family": "thinner and thicker dipole layers between amorphous silica and largely crystalline hafnia", "design": {"dopant": "B", "codopant": "Ca", "share": 50, "cations": 12}, "added_cations_1e14_per_cm2": {"B": 5.44, "Ca": 5.44}, "method": "Learned potentials made this structure. NEP89 quenched the two films, and PET-MAD relaxed them, and then, with every mass set to 25 u, melted the middle of the stack at 5000 K, held it at 3200 K for 4.5 ps, cooled it to 1400 K in 9 ps and then to 100 K, and relaxed it. r²SCAN at 500 eV (PAW, Γ point, dipole correction) then relaxed it for up to 12 steps, towards 0.12 eV/Å. Atoms tagged 0 stayed where the potentials put them, and those tagged 2 moved as one body. The undoped stacks' and crystalline oxides' values were calculated beforehand in the DFT code, with the same PAW files. A threshold shift is the vacuum step of a blank, which is the same stack with a layer of HfO₂, less this stack's. The blank's layer has as many cations as this one. What HSE06 adds to the blank is taken from a blank with eight. No cell was tested for whether bonds still join the silica to the hafnia.", "check_against_measurements": "At this dose the method failed its check. With La, Al and Y, mean shifts from the blank were 0.37 V off, where predicting no shift gives 0.29, though the three came out in the measured order. From the stack with no layer, which wasn't the check's zero, they were 0.20 V off. The measured values were interpolated or scaled from other doses, and the other elements and quantities are unchecked at this one. No measured shift was compared for B. No measured shift was compared for Ca.", "limits": "There is no silicon channel, gate metal or fixed charge, and the layer was put at the interface by hand. The potentials have no explicit long-range electrostatics. PET-MAD's energies favour large dipoles more than r²SCAN's do, so it probably exaggerates differences between layers. The slab's free faces can set its gap. The melt's height is fixed by an assumed volume for each oxide, which the added thickness mostly repeats.", "note": "This is one small glass. Its step scatters from glass to glass by 0.6 to 1.2 V, depending on the layer, so only the mean of many is a prediction. A state's shares are as the DFT code divides it among the atoms, and another division would give other shares.", "zero_of_the_shifts": "The blank only adds HfO₂ to HfO₂, which should shift nothing, yet its vacuum step lies 0.41 ± 0.05 V from that of the stack with no layer, for an unknown cause. So the zero of these shifts is unsure by about that much, and those from the blank were mostly more negative than the measured ones.", "threshold_shift_of_all_cells_V": {"mean": -0.853, "standard_error": 0.074, "cells": 128, "mean_from_the_stack_with_no_layer": -0.443}, "r2SCAN": {"vacuum_step_hafnia_less_silica_eV": -1.11, "slab_gap_eV": 4.105, "highest_filled_state_shares": {"O": 0.94, "Si": 0.0, "Hf": 0.05, "B": 0.01, "Ca": 0.0}, "lowest_empty_state_shares": {"O": 0.4, "Si": 0.0, "Hf": 0.6, "B": 0.0, "Ca": 0.0}, "threshold_shift_V": -1.681, "largest_force_left_eV_per_angstrom": 0.105, "dopants": {"B": {"effective_coordination_number": 2.92, "oxygen_bond_angstrom": 1.371, "share_of_its_oxygens_on_Si": 0.39, "share_of_its_oxygens_on_Hf": 0.33}, "Ca": {"effective_coordination_number": 4.73, "oxygen_bond_angstrom": 2.342, "share_of_its_oxygens_on_Si": 0.4, "share_of_its_oxygens_on_Hf": 0.52}}, "Si_O_Si_bridges": 42, "oxygens_on_one_Si": 12, "O_O_bonds": 0}, "structure_from_the_learned_potentials": {"cell_angstrom": [10.5, 10.5, 30.0], "elements": "O O O O O O Si O O O O Si O Si O O O O O O Si Si O O O Si O O Si Si O O Si O O O Si Si O O O Si O Si O Si O O O O O Si Si Si O O Si Si O Si O Si O Si O O O Si O O O Si O Hf Hf O O Hf O Hf Hf O O Hf O O Hf O O O O O Hf Hf Hf O O O O O O Hf O Hf O O O Hf O Hf O Hf Hf Hf O O Hf O O O O O O Hf O O O O O O O O Hf O O O Hf Hf O O Hf Hf O O O O O O B O B O O Ca Ca O O Ca Ca O Ca O B O O B Ca B O O B", "tags": "011100101001001010101011100101000010110010110100011001110010010011011101122211221122222221111111222122221222111221111121211112221121122121222111111111111111111111111111111", "positions_angstrom": [[5.513, 0.102, 5.743], [9.654, 0.598, 9.991], [10.4, 6.364, 12.417], [6.473, 6.839, 10.462], [1.048, 9.253, 6.507], [4.401, 6.578, 8.631], [4.326, 3.556, 9.848], [0.268, 1.223, 5.702], [6.321, 1.351, 12.834], [9.171, 1.807, 7.688], [7.974, 6.078, 5.574], [3.489, 2.094, 12.031], [6.774, 4.021, 6.552], [9.333, 6.546, 8.316], [8.171, 10.222, 12.033], [2.059, 8.61, 8.82], [10.062, 8.753, 11.188], [5.366, 3.629, 8.634], [9.515, 6.536, 9.933], [2.837, 3.448, 9.194], [5.343, 7.52, 9.597], [8.251, 4.642, 6.352], [4.35, 4.763, 10.969], [5.471, 8.184, 17.328], [3.806, 3.311, 13.075], [6.03, 10.327, 8.757], [4.247, 4.987, 6.589], [6.3, 0.175, 10.315], [10.263, 1.562, 8.84], [2.576, 8.37, 10.323], [8.074, 7.434, 7.761], [4.642, 2.486, 6.335], [9.298, 1.867, 6.068], [9.106, 3.44, 5.63], [1.498, 9.928, 13.951], [2.879, 0.58, 6.242], [6.615, 0.037, 11.891], [1.096, 5.199, 12.623], [4.71, 0.629, 8.216], [7.489, 8.835, 5.647], [3.73, 8.733, 13.575], [4.408, 0.924, 6.626], [1.587, 7.163, 10.737], [2.742, 9.824, 12.9], [7.22, 0.104, 7.704], [3.979, 4.883, 12.572], [5.75, 8.758, 8.52], [9.016, 5.047, 7.742], [2.831, 7.26, 6.686], [0.232, 2.946, 9.481], [2.268, 9.588, 11.382], [1.318, 0.357, 6.622], [1.547, 7.996, 7.413], [1.579, 3.316, 10.251], [0.662, 4.206, 13.733], [2.024, 2.188, 11.354], [7.268, 7.373, 6.327], [4.265, 6.544, 7.009], [5.792, 9.349, 12.606], [5.257, 3.793, 7.021], [1.049, 0.831, 8.159], [6.536, 8.632, 16.142], [5.643, 7.14, 6.367], [7.098, 10.354, 6.092], [4.538, 2.23, 10.795], [4.14, 8.145, 10.549], [0.276, 7.023, 7.695], [9.631, 10.29, 11.374], [5.279, 5.524, 13.272], [1.225, 4.616, 11.094], [8.124, 0.929, 5.43], [0.006, 7.22, 11.036], [3.993, 4.539, 18.807], [0.45, 1.862, 24.139], [0.451, 7.117, 24.138], [5.703, 3.015, 24.561], [0.661, 10.227, 18.896], [5.687, 3.16, 18.724], [9.204, 8.266, 24.562], [9.201, 9.702, 23.034], [0.317, 1.037, 20.444], [9.281, 9.848, 20.797], [2.195, 8.264, 24.564], [7.45, 7.118, 24.143], [7.45, 0.612, 22.553], [3.95, 0.612, 22.551], [2.2, 4.451, 23.041], [5.701, 8.266, 24.57], [9.201, 5.824, 24.511], [5.707, 4.53, 20.894], [9.012, 1.836, 20.663], [1.46, 3.103, 17.029], [5.522, 8.676, 19.318], [2.195, 8.823, 19.094], [7.416, 0.764, 20.36], [8.778, 6.921, 19.452], [7.454, 3.339, 22.746], [3.95, 5.864, 22.556], [0.454, 5.855, 22.558], [3.624, 7.342, 19.319], [0.452, 3.329, 22.749], [3.95, 7.114, 24.142], [5.698, 0.574, 24.508], [2.199, 9.699, 23.033], [5.092, 2.466, 16.867], [0.45, 8.579, 22.739], [2.203, 5.822, 24.512], [5.702, 4.455, 23.037], [0.262, 2.414, 18.842], [3.817, 0.846, 20.463], [0.603, 7.803, 19.82], [5.7, 9.703, 23.038], [9.204, 4.453, 23.04], [7.465, 5.633, 20.327], [2.109, 8.448, 17.182], [9.196, 4.751, 20.93], [2.087, 3.527, 19.002], [5.617, 9.959, 20.955], [2.198, 3.011, 24.569], [7.468, 2.03, 14.807], [3.951, 3.337, 22.752], [2.139, 2.121, 20.583], [0.856, 5.102, 18.701], [4.121, 5.759, 20.443], [2.212, 4.932, 20.845], [9.199, 0.572, 24.506], [3.951, 8.586, 22.753], [0.45, 0.605, 22.554], [7.021, 4.652, 18.599], [9.275, 10.095, 17.333], [7.449, 5.865, 22.558], [7.864, 7.811, 16.379], [9.363, 8.896, 19.022], [9.201, 3.014, 24.566], [5.699, 5.824, 24.51], [5.641, 1.925, 20.33], [7.451, 1.868, 24.135], [0.252, 5.916, 20.324], [7.45, 8.586, 22.752], [2.199, 0.57, 24.505], [3.949, 1.864, 24.137], [8.155, 1.033, 16.702], [2.263, 9.984, 20.948], [9.595, 2.588, 16.712], [3.35, 0.904, 16.359], [3.963, 9.961, 18.995], [7.317, 5.437, 14.381], [3.574, 0.751, 12.944], [3.942, 1.734, 17.21], [7.954, 3.142, 12.721], [0.34, 0.21, 13.772], [2.648, 5.73, 12.914], [0.023, 0.56, 12.479], [9.668, 2.892, 14.359], [7.394, 5.447, 12.05], [6.641, 10.264, 16.065], [3.61, 1.992, 18.56], [7.615, 5.684, 16.604], [5.153, 1.208, 14.942], [5.704, 8.262, 14.734], [1.213, 10.409, 16.471], [7.268, 1.698, 18.365], [5.112, 8.754, 13.624], [10.208, 0.668, 14.841], [5.921, 7.013, 20.352], [0.232, 2.719, 17.475], [3.723, 6.811, 16.805], [5.973, 5.505, 14.549], [7.368, 9.516, 19.128], [5.344, 5.566, 15.738], [7.301, 2.233, 13.429]]}, "structure_after_r2SCAN": {"cell_angstrom": [10.5, 10.5, 30.0], "elements": "O O O O O O Si O O O O Si O Si O O O O O O Si Si O O O Si O O Si Si O O Si O O O Si Si O O O Si O Si O Si O O O O O Si Si Si O O Si Si O Si O Si O Si O O O Si O O O Si O Hf Hf O O Hf O Hf Hf O O Hf O O Hf O O O O O Hf Hf Hf O O O O O O Hf O Hf O O O Hf O Hf O Hf Hf Hf O O Hf O O O O O O Hf O O O O O O O O Hf O O O Hf Hf O O Hf Hf O O O O O O B O B O O Ca Ca O O Ca Ca O Ca O B O O B Ca B O O B", "tags": "011100101001001010101011100101000010110010110100011001110010010011011101122211221122222221111111222122221222111221111121211112221121122121222111111111111111111111111111111", "positions_angstrom": [[5.513, 0.102, 5.743], [9.57, 0.547, 9.894], [10.406, 6.385, 12.414], [6.471, 6.878, 10.444], [1.048, 9.253, 6.507], [4.401, 6.578, 8.631], [4.324, 3.584, 9.835], [0.268, 1.223, 5.702], [6.328, 1.502, 12.719], [9.171, 1.807, 7.688], [7.974, 6.078, 5.574], [3.479, 2.17, 12.001], [6.774, 4.021, 6.552], [9.333, 6.546, 8.316], [8.127, 10.229, 12.033], [2.059, 8.61, 8.82], [10.002, 8.755, 11.169], [5.366, 3.629, 8.634], [9.51, 6.531, 9.932], [2.837, 3.448, 9.194], [5.326, 7.537, 9.589], [8.251, 4.642, 6.352], [4.339, 4.805, 10.934], [5.07, 8.551, 17.066], [3.855, 3.38, 13.056], [6.03, 10.327, 8.757], [4.247, 4.987, 6.589], [6.342, 0.266, 10.263], [10.263, 1.562, 8.84], [2.566, 8.401, 10.338], [8.074, 7.434, 7.761], [4.642, 2.486, 6.335], [9.298, 1.867, 6.068], [9.106, 3.44, 5.63], [1.416, 10.196, 13.916], [2.879, 0.58, 6.242], [6.599, 0.154, 11.844], [1.127, 5.236, 12.583], [4.71, 0.629, 8.216], [7.489, 8.835, 5.647], [3.727, 8.92, 13.745], [4.408, 0.924, 6.626], [1.571, 7.201, 10.745], [2.699, 9.94, 12.959], [7.22, 0.104, 7.704], [4.019, 4.959, 12.534], [5.75, 8.758, 8.52], [9.016, 5.047, 7.742], [2.831, 7.26, 6.686], [0.214, 2.935, 9.512], [2.293, 9.589, 11.441], [1.318, 0.357, 6.622], [1.547, 7.996, 7.413], [1.57, 3.356, 10.236], [0.722, 4.227, 13.686], [2.009, 2.269, 11.374], [7.268, 7.373, 6.327], [4.265, 6.544, 7.009], [5.605, 9.54, 12.454], [5.257, 3.793, 7.021], [1.049, 0.831, 8.159], [6.294, 9.086, 16.109], [5.643, 7.14, 6.367], [7.098, 10.354, 6.092], [4.528, 2.261, 10.776], [4.126, 8.145, 10.542], [0.276, 7.023, 7.695], [9.563, 10.297, 11.31], [5.329, 5.603, 13.204], [1.24, 4.686, 11.042], [8.124, 0.929, 5.43], [-0.01, 7.242, 11.029], [3.4, 4.854, 18.591], [-0.148, 2.133, 23.877], [-0.148, 7.388, 23.875], [5.105, 3.286, 24.299], [0.139, 10.546, 18.588], [5.14, 3.54, 18.701], [8.606, 8.538, 24.3], [8.603, 9.973, 22.772], [-0.277, 1.277, 20.202], [8.7, 10.112, 20.453], [1.597, 8.536, 24.302], [6.852, 7.389, 23.88], [6.852, 0.884, 22.291], [3.351, 0.884, 22.289], [1.602, 4.722, 22.779], [5.102, 8.537, 24.308], [8.602, 6.095, 24.249], [5.108, 4.831, 20.613], [8.454, 2.096, 20.556], [0.846, 3.148, 16.872], [4.931, 8.995, 19.075], [1.607, 9.112, 18.774], [6.865, 1.047, 20.166], [8.16, 7.208, 19.125], [6.856, 3.61, 22.484], [3.352, 6.135, 22.294], [-0.145, 6.126, 22.296], [3.077, 7.659, 19.01], [-0.146, 3.601, 22.486], [3.352, 7.386, 23.88], [5.099, 0.846, 24.246], [1.601, 9.971, 22.77], [4.755, 2.873, 16.738], [-0.148, 8.85, 22.477], [1.605, 6.093, 24.25], [5.104, 4.726, 22.774], [-0.394, 2.786, 18.752], [3.247, 1.118, 20.212], [-0.017, 8.059, 19.374], [5.102, 9.974, 22.776], [8.606, 4.724, 22.778], [6.895, 6.002, 20.112], [1.679, 8.851, 16.854], [8.614, 5.077, 20.671], [1.547, 3.79, 18.79], [5.021, 10.222, 20.705], [1.6, 3.283, 24.307], [7.157, 2.455, 14.692], [3.352, 3.609, 22.489], [1.586, 2.387, 20.323], [0.253, 5.34, 18.406], [3.527, 6.101, 20.175], [1.604, 5.238, 20.565], [8.601, 0.843, 24.244], [3.353, 8.857, 22.491], [-0.148, 0.877, 22.292], [6.488, 4.995, 18.421], [8.734, 10.763, 17.132], [6.851, 6.136, 22.296], [7.65, 8.406, 16.68], [8.733, 9.218, 18.564], [8.602, 3.285, 24.304], [5.1, 6.095, 24.248], [5.033, 2.209, 20.227], [6.852, 2.14, 23.873], [-0.33, 6.199, 20.015], [6.851, 8.858, 22.489], [1.601, 0.841, 24.242], [3.351, 2.136, 23.875], [7.53, 1.626, 16.645], [1.679, 10.23, 20.68], [8.935, 3.193, 16.658], [3.061, 1.34, 16.077], [3.388, 10.274, 18.711], [7.313, 5.723, 14.443], [3.553, 0.85, 12.922], [3.596, 2.13, 16.994], [7.854, 3.399, 12.606], [0.317, 0.558, 13.601], [2.676, 5.79, 12.882], [0.012, 0.636, 12.275], [9.432, 3.394, 14.412], [7.428, 5.632, 12.047], [6.188, 10.701, 15.945], [3.138, 2.334, 18.316], [7.407, 6.121, 16.701], [4.844, 1.728, 14.75], [5.938, 8.55, 14.574], [0.942, 11.03, 16.323], [6.716, 2.145, 18.365], [5.121, 8.983, 13.591], [10.207, 1.226, 14.557], [5.312, 7.335, 20.132], [-0.418, 3.062, 17.399], [3.342, 7.325, 16.349], [5.951, 5.779, 14.517], [6.764, 9.87, 18.854], [5.22, 5.997, 15.614], [7.171, 2.498, 13.301]]}, "run_times": ["melt and quench of 2 cells with the learned potential PET-MAD, 64 runs (171 atoms): 2,069 to 6,524 s each on 4 vCPUs (AMD EPYC, Intel Xeon).", "r²SCAN relaxation, 128 runs (171 atoms): 123 to 849 s each on 16 vCPUs (AMD EPYC, Intel Xeon).", "HSE06 single point, 4 runs (171 atoms): 473 to 707 s each on 16 vCPUs (AMD EPYC)."]}